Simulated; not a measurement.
{"formula": "LaYIrZn", "space_group": "F-43m", "property": "optical response and colour of a metal", "method": {"name": "r²SCAN", "program": "dft", "known_error": "In our tests on 21 metals, its reflectance near 633 nm missed the measured one by 4 percentage points in the median, but by 19 to 28 in copper, TiN and AuAl₂, and in an earlier test by 38 in VN."}, "notes": ["The spectrum is that of independent particles, without local fields or spin–orbit coupling. The free electrons' damping isn't calculated, but taken as 0.1 eV. The transitions between bands are smeared by 0.1 eV, and their lifetimes, which would smooth peaks and dips, are left out.", "A reflectance is a flat surface's at normal incidence, and the colour is that of its mirror reflection in daylight. They and ε are means over polarisations. The film is free-standing and has that mean ε, and the sunlight is AM1.5G. The sphere is far smaller than the wavelength, and a value for a range is a mean over photon energy. The dip is the lowest clear local minimum from 390 to 750 nm, and its place is only rough.", "r²SCAN misplaces the f levels of La, so the transitions from or to them are unreliable.", "The lowest plasmon is taken as the first energy at which ε₁ rises through zero with an ε₂ under 2, or under 5 if that zero is sharp. The strongest peak of energy loss can lie far higher. Over 8 eV ε₁ often grazes zero, so the plasmon can be many eV wide, and another zero could have counted. Its energy hasn't been tested against measurement."], "structure": {"cell": {"a": 7.133}, "sites": [["La", "4a", 0, 0, 0], ["Y", "4b", 0.5, 0.5, 0.5], ["Ir", "4c", 0.25, 0.25, 0.25], ["Zn", "4d", 0.75, 0.75, 0.75]], "relaxed_in": "r²SCAN", "starting_structure": "a calculated one from the Alexandria database"}, "values": {"unscreened_plasma_energy_of_free_electrons_eV": 4.69, "lowest_plasmon_eV": 12.11, "interband_onset_eV": null, "reflectance_percent": {"450 nm": 50, "550 nm": 39, "633 nm": 39, "650 nm": 40}, "permittivity_at_633_nm": {"ε1": 1.4, "ε2": 9.8}, "dip_in_reflectance": {"wavelength_nm": 580, "reflectance_percent": 37}, "interband_ε2": {"0.5 eV": 55, "0.75 eV": 57, "1 eV": 38, "1.25 eV": 22, "1.5 eV": 12, "2 eV": 9.7, "3 eV": 12, "5 eV": 9.5}, "colour_CIELAB": {"L*": 70, "a*": 0, "b*": -10, "C*": 10}, "sunlight_absorbed_by_an_opaque_piece_percent": 42, "daylight_through_a_10_nm_film_percent": 36, "absorption_of_a_small_sphere_in_water_um2_per_um3": {"400 to 700 nm": 17, "700 to 1350 nm": 7.7}, "mean_interband_ε2_from_800_to_2500_nm": 39}, "ground_state": {"method": "r²SCAN", "program": "dft", "energy_above_hull_meV_per_atom": 107, "magnetic_order": "none"}, "notes_on_the_results": {"notes": ["The mean ε₁ first rises through zero at 1.87 eV, but with an ε₂ of 9.4 that is too damped to count as a plasmon. The lowest zero that is sharp, or has little loss, is the plasmon at 12.11 eV.", "Up to 8 eV, the mean ε₂ of the transitions between bands has local peaks of 71 at 0.6 eV, 18 at 2.6 eV and 5.3 at 6.7 eV. It is already over 1 at 0.3 eV, the lowest energy that is looked at, so no onset is given. A clear window, in which it stays under 1 just above the plasmon, is looked for only where the plasmon lies under 5 eV.", "Between 0.5 and 5 eV, a small sphere of it in water absorbs with its most prominent peak at 1.76 eV, where its cross-section for each volume is 21 μm² per μm³ and ε is −2.6 + 9.0i. By 5 eV that cross-section has risen further, to 56. The sphere's plasmon needs ε₁ near −3.5 and a small ε₂."]}, "run_times": {"this_property": ["r²SCAN single point with independent-particle optics (4 atoms, 9×9×9 k-mesh, 76 bands, k·p interpolation between the k-points): 31 s on 4 vCPUs (AMD EPYC)."]}}